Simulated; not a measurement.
{"formula": "SrEuTl2", "space_group": "P4/mmm", "property": "orbital make-up of the electronic states", "method": {"name": "r²SCAN, with Löwdin's projections of the states", "program": "our DFT code", "known_error": "In our tests on 61 crystals, our DFT code and VASP agreed within 0.05 eV on a centre and 1 point on a share nine times in ten, but another choice of orbitals often changes a share by 10 to 60% of itself, and typically moves a centre by 0.1 eV, or by 0.3 for an early metal's d and 0.7 for a metal's p."}, "notes": ["Our DFT code projects the states on free atoms' orbitals, made orthogonal by Löwdin's method, and our own script averages over energy, so counts and shares are approximate.", "A shell's centre is the mean energy of the middle 80% of its filled states, over all its element's atoms, and its marks are the means around their 10% and 90% points. Its count includes its share of the bonds, so a formally empty shell has one too.", "Energies are from the Fermi level, and states are counted down to −12 eV, or −17 for Eu 5d, Tl 6s and Tl 6p. A shell may have gaps between its marks, so its centre is a mean and needn't be a level. Weight in a distant band can pull a mark far out, and the centre too.", "Densities of states are of both spins, and are converged to about 5%, except beside narrow peaks and in dips. Those at the Fermi level are averaged over about 0.1 eV, so beside a steep edge they take in its tail.", "The rest of the states lies in shells that aren't named, such as most elements' outer s, or in no orbital, as between the atoms. Most metals' empty p shells aren't projected on, so their neighbours' counts and shares take in part of that weight.", "The empty d shell of Sr is projected on for the shares, and not for the counts.", "The d shells of Sr and Eu are wide enough to take in part of the neighbours' states, so their weight in the filled states and at the Fermi level can be too high.", "These states are calculated without spin–orbit coupling, which would split Eu 4f and Tl 6p.", "The remaining notes are on the crystal's structure and ground state.", "r²SCAN puts Eu's filled 4f levels too high, which narrows the gap of a compound of divalent Eu or closes it, and its volume can be 5% too small.", "r²SCAN can choose the wrong magnetic order in a metal."], "values": {"filled_shells": {"Eu 5d": {"electrons_per_atom": 1.5, "centre_eV": -2.81, "lower_mark_eV": -7.2, "upper_mark_eV": -0.4}, "Eu 4f": {"electrons_per_atom": 6.9, "centre_eV": -0.42, "lower_mark_eV": -0.6, "upper_mark_eV": -0.3}, "Tl 6s": {"electrons_per_atom": 1.5, "centre_eV": -6.59, "lower_mark_eV": -7.5, "upper_mark_eV": -4.4}, "Tl 6p": {"electrons_per_atom": 2.3, "centre_eV": -1.32, "lower_mark_eV": -3.7, "upper_mark_eV": -0.3}}, "states_at_the_fermi_level_per_eV_per_atom": 0.6, "mean_states_per_eV_per_atom_in_ranges_from_the_fermi_level": {"−1.5 to 0 eV": 1.8, "−0.3 to 0 eV": 0.91, "0 to 0.3 eV": 0.59, "0 to 1.5 eV": 0.58}, "shares_at_the_fermi_level_percent": {"Tl 6p": 42, "Eu 4f": 19, "Eu 5d": 17, "Sr 4d": 14, "Tl 6s": 4, "the rest": 4}, "states_at_the_fermi_level_per_eV_per_atom_of_its_element": {"Sr 4d": 0.34, "Eu 5d": 0.41, "Eu 4f": 0.44, "Tl 6s": 0.046, "Tl 6p": 0.51}}, "structure": {"cell": {"a": 4.018, "c": 8.005}, "sites": [["Sr", "1a", 0, 0, 0], ["Eu", "1b", 0, 0, 0.5], ["Tl", "2h", 0.5, 0.5, 0.2637]], "relaxed_in": "r²SCAN", "starting_structure": "a calculated one from the Open Quantum Materials Database"}, "ground_state": {"method": "r²SCAN", "program": "our DFT code", "energy_above_hull_meV_per_atom": 0, "magnetic_order": "antiferromagnetic"}, "notes_on_the_results": {"notes": ["Within 1.5 eV of the Fermi level the density of states, per eV and atom and averaged over about 0.1 eV, is highest (7.33) at −0.40 eV. It stays above half of that from −0.53 to −0.33 eV. Within 1.5 eV of the Fermi level it is lowest (0.52) at +0.90 eV."]}, "run_times": {"this_property": ["Our DFT code, r²SCAN single point with density of states, 2 runs (8 atoms, 225 k-points, 1,296-point k-mesh for the density of states, spin-polarised): 61 to 63 s each on 16 vCPUs (Intel Xeon).", "Of these, the runs added for the analysis of the shells (methods run: r²SCAN) used 16 vCPU-minutes.", "Of these, the runs added for the analysis of the Fermi level (methods run: r²SCAN) used 17 vCPU-minutes.", "A calculation may also rest on runs that weren't added for it."]}}